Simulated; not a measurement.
{"formula": "Y2CuO4", "space_group": "Cmce", "property": "infrared spectrum", "method": {"name": "r²SCAN, from the harmonic vibrations at Γ and the Born charges, with those charges from Berry phases, and with the electronic permittivity in HSE06", "program": "dft", "known_error": "In our tests of r²SCAN on 200 measured infrared and Raman lines of 41 crystals, half of the frequencies were within 1.6% and nine in ten within 7%, soft ones worst, but no intensity was compared with a measurement; none of those tests was on a magnet."}, "notes": ["In our tests HSE06's electronic permittivity was 5% below the measured one in MnO, and 7 to 25% below PBEsol+U's in four oxides.", "By symmetry, the optical modes are 4Ag + 5B1g + 4B2g + 5B3g, seen in Raman spectra alone; 7B1u + 6B2u + 4B3u, seen in infrared spectra alone; and 4Au, seen in neither.", "Only a few kinds of bond are examined in naming a mode's motion, so it may also stretch others.", "The lines are at their harmonic, transverse frequencies. Stability away from Γ wasn't calculated. Intensities are areas, averaged over directions and for a mole of the formula as it's written. A relative one has the largest as 100, and is null where symmetry forbids the line. Brackets give the direction of the field that is absorbed. Only the main shares of the kinetic energy are given.", "The remaining notes are on the crystal's structure and ground state.", "r²SCAN can choose the wrong magnetic order, or give one to a crystal that really has none."], "caution": "The crystal's structure or ground state is in some doubt; see the notes after the results.", "values": {"infrared_active_lines": 17, "strongest_line_cm-1": 341, "its_intensity_km_per_mol": 1063, "total_intensity_km_per_mol": 5275, "highest_polar_longitudinal_frequency_cm-1": 651, "lines": [{"frequency_cm-1": 100, "symmetry": "B1u (∥ c)", "relative_intensity": 6, "raman_active": false, "kinetic_energy": "Y 43%, Cu 30%, O 27%"}, {"frequency_cm-1": 118, "symmetry": "B2u (∥ b)", "relative_intensity": 6, "raman_active": false, "kinetic_energy": "Cu 43%, O 29%, Y 27%"}, {"frequency_cm-1": 122, "symmetry": "B1g", "relative_intensity": null, "raman_active": true, "kinetic_energy": "Y 77%, O 23%"}, {"frequency_cm-1": 154, "symmetry": "B3u (∥ a)", "relative_intensity": 2, "raman_active": false, "kinetic_energy": "Cu 75%, Y 23%"}, {"frequency_cm-1": 161, "symmetry": "Au", "relative_intensity": null, "raman_active": false, "kinetic_energy": "Y 88%"}, {"frequency_cm-1": 163, "symmetry": "B1u (∥ c)", "relative_intensity": 0, "raman_active": false, "kinetic_energy": "Y 61%, Cu 31%"}, {"frequency_cm-1": 164, "symmetry": "B2g", "relative_intensity": null, "raman_active": true, "kinetic_energy": "Y 96%"}, {"frequency_cm-1": 174, "symmetry": "B1g", "relative_intensity": null, "raman_active": true, "kinetic_energy": "Y 99%"}, {"frequency_cm-1": 176, "symmetry": "Au", "relative_intensity": null, "raman_active": false, "kinetic_energy": "Cu 96%"}, {"frequency_cm-1": 203, "symmetry": "B3g", "relative_intensity": null, "raman_active": true, "kinetic_energy": "Y 98%"}, {"frequency_cm-1": 211, "symmetry": "Ag", "relative_intensity": null, "raman_active": true, "kinetic_energy": "O 77%, Y 23%"}, {"frequency_cm-1": 229, "symmetry": "B2u (∥ b)", "relative_intensity": 0, "raman_active": false, "kinetic_energy": "Cu 50%, Y 46%"}, {"frequency_cm-1": 251, "symmetry": "B2g", "relative_intensity": null, "raman_active": true, "kinetic_energy": "Y 86%"}, {"frequency_cm-1": 269, "symmetry": "B1g", "relative_intensity": null, "raman_active": true, "kinetic_energy": "O 78%, Y 22%"}, {"frequency_cm-1": 287, "symmetry": "B1u (∥ c)", "relative_intensity": 3, "raman_active": false, "kinetic_energy": "Cu 81%, Y 17%"}, {"frequency_cm-1": 296, "symmetry": "B3u (∥ a)", "relative_intensity": 57, "raman_active": false, "kinetic_energy": "O 89%"}, {"frequency_cm-1": 298, "symmetry": "Ag", "relative_intensity": null, "raman_active": true, "kinetic_energy": "O 57%, Y 43%"}, {"frequency_cm-1": 311, "symmetry": "B2u (∥ b)", "relative_intensity": 0, "raman_active": false, "kinetic_energy": "Cu 58%, Y 39%"}, {"frequency_cm-1": 329, "symmetry": "B1u (∥ c)", "relative_intensity": 70, "raman_active": false, "kinetic_energy": "O 79%"}, {"frequency_cm-1": 329, "symmetry": "B2g", "relative_intensity": null, "raman_active": true, "kinetic_energy": "O 83%, Y 17%"}, {"frequency_cm-1": 335, "symmetry": "Au", "relative_intensity": null, "raman_active": false, "kinetic_energy": "O 93%"}, {"frequency_cm-1": 341, "symmetry": "B2u (∥ b)", "relative_intensity": 100, "raman_active": false, "kinetic_energy": "O 73%"}, {"frequency_cm-1": 345, "symmetry": "B3g", "relative_intensity": null, "raman_active": true, "kinetic_energy": "O 99%"}, {"frequency_cm-1": 347, "symmetry": "Ag", "relative_intensity": null, "raman_active": true, "kinetic_energy": "O 67%, Y 33%"}, {"frequency_cm-1": 348, "symmetry": "B3u (∥ a)", "relative_intensity": 46, "raman_active": false, "kinetic_energy": "O 92%"}, {"frequency_cm-1": 358, "symmetry": "B1u (∥ c)", "relative_intensity": 6, "raman_active": false, "kinetic_energy": "O 88%"}, {"frequency_cm-1": 373, "symmetry": "Ag", "relative_intensity": null, "raman_active": true, "kinetic_energy": "O 99%", "motion": "stretches Cu–O"}, {"frequency_cm-1": 381, "symmetry": "B2u (∥ b)", "relative_intensity": 39, "raman_active": false, "kinetic_energy": "O 79%, Y 16%"}, {"frequency_cm-1": 387, "symmetry": "B1u (∥ c)", "relative_intensity": 63, "raman_active": false, "kinetic_energy": "O 85%"}, {"frequency_cm-1": 393, "symmetry": "B1g", "relative_intensity": null, "raman_active": true, "kinetic_energy": "O 99%"}, {"frequency_cm-1": 440, "symmetry": "B3g", "relative_intensity": null, "raman_active": true, "kinetic_energy": "O 100%"}, {"frequency_cm-1": 530, "symmetry": "B3u (∥ a)", "relative_intensity": 16, "raman_active": false, "kinetic_energy": "O 96%"}, {"frequency_cm-1": 533, "symmetry": "B1u (∥ c)", "relative_intensity": 40, "raman_active": false, "kinetic_energy": "O 90%", "motion": "stretches Cu–O"}, {"frequency_cm-1": 534, "symmetry": "B2u (∥ b)", "relative_intensity": 41, "raman_active": false, "kinetic_energy": "O 90%", "motion": "stretches Cu–O"}, {"frequency_cm-1": 536, "symmetry": "B3g", "relative_intensity": null, "raman_active": true, "kinetic_energy": "O 100%", "motion": "stretches Cu–O"}, {"frequency_cm-1": 541, "symmetry": "B2g", "relative_intensity": null, "raman_active": true, "kinetic_energy": "O 99%"}, {"frequency_cm-1": 541, "symmetry": "B1g", "relative_intensity": null, "raman_active": true, "kinetic_energy": "O 99%"}, {"frequency_cm-1": 613, "symmetry": "Au", "relative_intensity": null, "raman_active": false, "kinetic_energy": "O 99%"}, {"frequency_cm-1": 622, "symmetry": "B3g", "relative_intensity": null, "raman_active": true, "kinetic_energy": "O 99%"}]}, "structure": {"cell": {"a": 11.765, "b": 5.454, "c": 5.451}, "sites": [["Y", "8d", 0.3467, 0, 0], ["Cu", "4a", 0, 0, 0], ["O", "8e", 0.25, 0.2416, 0.25], ["O", "8f", 0, 0.2058, 0.7064]], "relaxed_in": "r²SCAN", "starting_structure": "a calculated one from the Materials Project"}, "ground_state": {"method": "r²SCAN", "program": "dft", "energy_above_hull_meV_per_atom": 19, "magnetic_order": "antiferromagnetic"}, "notes_on_the_results": {"notes": ["The Born charges, as means over directions and each element's atoms, are 3.78 for Y, 1.85 for Cu and −2.35 for O. A line's dipole needn't follow from the mean Born charges, since their principal values run from 0.57 to 2.50 for Cu and from −2.81 to −1.82 for O.", "The remaining notes are on the crystal's structure and ground state.", "An estimate puts this formula's other structure higher. It rests on a stored DFT result in the DFT code's r²SCAN+rVV10, shifted by a fit to the scale of the DFT code's r²SCAN. Only the shift depends on a structure that a learned potential relaxed.", "Without a U, the gap in r²SCAN of a compound with moments on an open d shell can be several times too narrow."]}, "run_times": {"this_property": ["r²SCAN finite-difference Γ-point phonons with their ground state (14 atoms, 128 k-points, spin-polarised): 11 min on 16 vCPUs (AMD EPYC).", "r²SCAN single point with Berry-phase polarisation, 13 runs (14 atoms, 7×7×7 k-mesh, spin-polarised): 65 s to 4.4 min each on 16 vCPUs, summing to 30 min.", "HSE06 single point (14 atoms, 48 k-points, spin-polarised): 65 s on 16 vCPUs (AMD EPYC).", "HSE06 DFPT permittivity and Born charges with their ground state (14 atoms, 48 k-points, spin-polarised): 13 min on 32 vCPUs (AMD EPYC).", "Together these used 18 vCPU-hours."]}}